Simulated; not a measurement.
{"material": "amorphous SiO₂/largely crystalline HfO₂ with an oxide layer of 75% Ce and 25% Eu", "family": "dipole layers between amorphous silica and largely crystalline hafnia", "design": {"dopant": "Eu", "codopant": "Ce", "share": 75}, "added_cations_1e14_per_cm2": {"Ce": 5.44, "Eu": 1.81}, "method": "Learned potentials made this structure. NEP89 quenched the two films, and PET-MAD relaxed them, and then, with every mass set to 25 u, melted the middle of the stack at 5000 K, held it at 3200 K for 4.5 ps, cooled it to 1400 K in 9 ps and then to 100 K, and relaxed it. r²SCAN in VASP at 420 eV (PAW, Γ point, dipole correction) then relaxed it for up to 12 steps, towards 0.12 eV/Å. Atoms tagged 0 stayed where the potentials put them, and those tagged 2 moved as one body. A threshold shift is the vacuum step of a blank, which is the same stack with a layer of HfO₂, less this stack's. The learned potential is poor for open 4f shells, so it melted Y in place of Eu, and only the DFT relaxation tells the two apart. There Eu is trivalent, with its 4f electrons held in the core, so their levels are left out of the gap. Our DFT code has no PAW file of Eu, Gd or Yb with 4f in the core, so VASP calculated these cells. The undoped ones are our DFT code's.", "check_against_measurements": "This method missed its check: for six elements, differences between mean shifts were 0.32 V off, where 0.25 was allowed and predicting no change gives 0.44. That supports a large change's direction, and not its size. The other quantities are unchecked. No measured shift was compared for Ce. No measured shift was compared for Eu.", "limits": "There is no silicon channel, gate metal or fixed charge, and the layer was put at the interface by hand. The potentials have no explicit long-range electrostatics. PET-MAD's energies favour large dipoles more than r²SCAN's do, so it probably exaggerates differences between layers. The slab's free faces can set its gap. The melt's height is fixed by an assumed volume for each oxide, which the added thickness mostly repeats.", "note": "This is one small glass. Its step scatters from glass to glass by 0.6 to 1.2 V, depending on the layer, so only the mean of many is a prediction. A state's shares are of its weight inside VASP's PAW spheres, and another division would give other shares.", "zero_of_the_shifts": "The blank only adds HfO₂ to HfO₂, which should shift nothing, yet its vacuum step lies 0.26 ± 0.05 V from that of the stack with no layer, for an unknown cause. So the zero of these shifts is unsure by about that much, and those from the blank were mostly more negative than the measured ones.", "threshold_shift_of_all_cells_V": {"mean": -0.483, "standard_error": 0.062, "cells": 123, "mean_from_the_stack_with_no_layer": -0.203}, "r2SCAN": {"vacuum_step_hafnia_less_silica_eV": -1.769, "slab_gap_eV": 1.612, "highest_filled_state_shares": {"O": 0.87, "Si": 0.0, "Hf": 0.05, "Ce": 0.07, "Eu": 0.01}, "lowest_empty_state_shares": {"O": 0.02, "Si": 0.0, "Hf": 0.0, "Ce": 0.98, "Eu": 0.0}, "threshold_shift_V": -0.175, "largest_force_left_eV_per_angstrom": 0.108, "dopants": {"Ce": {"effective_coordination_number": 5.25, "oxygen_bond_angstrom": 2.258, "share_of_its_oxygens_on_Si": 0.6, "share_of_its_oxygens_on_Hf": 0.28}, "Eu": {"effective_coordination_number": 6.17, "oxygen_bond_angstrom": 2.379, "share_of_its_oxygens_on_Si": 0.27, "share_of_its_oxygens_on_Hf": 0.64}}, "Si_O_Si_bridges": 40, "oxygens_on_one_Si": 16, "O_O_bonds": 0}, "structure_from_the_learned_potentials": {"cell_angstrom": [10.5, 10.5, 30.0], "elements": "O O O O O Si Si O Si Si Si Si O O O O O O Si O O O Si O Si Si O Si Si O O O O O O Si O O O O Si O O O O Si Si Si O O O Si Si Si O O O O O O O Si O O O Si O O Si Si O O Hf Hf O Hf Hf O Hf O O O O O Hf O O O O Hf O O Hf Hf Hf Hf Hf O Hf O O Hf Hf O O O O O O O O Hf O O Hf O Hf O O O O O Hf O O Hf O O O O O Hf O O O O Hf O Hf O O O Hf O Ce O O Ce Ce Eu O O Ce Ce O Eu O O O O O O O O Ce O O", "tags": "11100010101011010011110001001100010111001110101101010011110111000111000021212112221112111112212111112221211122222222222121111112212221112112122211111111111111111111111", "positions_angstrom": [[8.53, 10.437, 14.041], [10.297, 8.335, 8.43], [7.316, 8.795, 12.536], [3.056, 2.138, 5.564], [9.836, 2.84, 7.856], [6.588, 8.017, 8.813], [6.652, 7.38, 11.912], [6.633, 6.939, 7.609], [2.835, 8.225, 9.64], [5.746, 5.693, 7.121], [5.817, 7.253, 14.624], [9.728, 3.36, 6.302], [9.544, 9.518, 10.766], [0.591, 1.169, 18.686], [7.892, 8.933, 8.659], [3.082, 1.61, 10.694], [4.562, 0.267, 6.731], [6.863, 2.815, 7.797], [2.565, 9.053, 12.274], [9.173, 1.65, 17.17], [7.415, 1.309, 18.981], [6.324, 7.525, 10.344], [1.737, 2.535, 6.397], [1.404, 1.349, 7.474], [3.181, 6.99, 6.977], [0.136, 7.083, 9.384], [0.522, 5.616, 8.806], [4.098, 9.515, 7.598], [7.026, 9.861, 13.836], [0.062, 3.636, 18.592], [2.936, 9.624, 8.749], [5.341, 8.984, 8.487], [10.031, 4.957, 6.427], [1.59, 10.245, 11.65], [1.696, 6.51, 6.576], [1.567, 1.329, 11.204], [3.549, 8.517, 11.083], [3.435, 1.18, 14.826], [3.284, 7.019, 8.611], [5.412, 4.876, 8.482], [4.069, 2.804, 11.19], [0.562, 1.598, 9.966], [1.474, 8.007, 12.854], [1.871, 3.975, 7.166], [3.169, 4.149, 11.246], [6.883, 3.196, 6.202], [9.142, 5.833, 11.586], [0.097, 2.32, 17.579], [3.531, 8.483, 6.475], [1.107, 2.281, 12.45], [0.426, 2.668, 5.442], [2.495, 10.333, 14.796], [5.512, 3.273, 8.597], [0.095, 1.511, 8.429], [9.332, 6.795, 10.293], [7.564, 6.016, 11.997], [1.422, 7.632, 10.203], [2.299, 9.48, 16.139], [6.562, 4.777, 6.072], [4.592, 2.393, 12.656], [6.45, 8.795, 14.993], [9.317, 9.472, 9.159], [9.449, 0.382, 8.331], [4.343, 6.039, 6.397], [8.344, 2.953, 5.594], [4.81, 1.724, 14.111], [5.344, 2.886, 10.157], [5.491, 7.139, 13.022], [0.892, 5.282, 7.267], [4.426, 1.811, 6.355], [4.299, 2.592, 7.778], [5.72, 2.302, 5.507], [7.442, 1.81, 24.128], [0.407, 2.735, 20.505], [2.189, 0.666, 24.548], [0.478, 7.921, 20.435], [3.941, 1.817, 24.128], [7.346, 6.632, 18.714], [9.025, 0.076, 18.893], [2.186, 5.92, 24.556], [0.438, 3.07, 22.549], [9.189, 8.36, 24.497], [2.854, 4.742, 14.093], [2.24, 9.464, 20.968], [3.868, 2.759, 20.414], [5.693, 0.666, 24.551], [2.05, 4.196, 20.79], [3.837, 4.094, 18.913], [9.255, 1.616, 20.546], [7.469, 2.721, 20.471], [3.993, 9.369, 18.942], [0.436, 5.595, 22.741], [3.936, 7.07, 24.126], [2.313, 0.056, 19.293], [9.189, 9.728, 23.019], [5.681, 5.327, 19.114], [7.38, 8.048, 20.389], [5.692, 4.183, 20.836], [9.11, 5.435, 19.077], [5.762, 6.878, 20.686], [9.186, 5.918, 24.558], [0.438, 1.813, 24.129], [5.69, 9.731, 23.023], [5.629, 1.681, 20.597], [5.688, 5.922, 24.555], [5.735, 9.457, 20.876], [7.223, 9.287, 18.721], [2.293, 6.936, 20.666], [7.441, 0.345, 22.73], [5.688, 3.108, 24.503], [9.189, 3.105, 24.511], [2.188, 9.734, 23.019], [2.185, 8.361, 24.491], [0.438, 8.321, 22.538], [7.439, 7.067, 24.128], [0.438, 0.348, 22.733], [9.188, 4.477, 23.036], [7.448, 3.068, 22.55], [5.685, 8.362, 24.497], [2.122, 1.621, 20.706], [3.939, 8.322, 22.539], [7.51, 3.998, 18.885], [2.36, 5.545, 19.124], [9.856, 6.559, 12.87], [5.312, 2.902, 15.106], [5.584, 0.269, 19.048], [9.244, 4.192, 20.864], [7.443, 8.317, 22.541], [3.938, 5.594, 22.742], [1.094, 8.949, 18.82], [3.942, 0.348, 22.735], [5.688, 4.482, 23.033], [2.19, 3.107, 24.503], [4.569, 6.818, 15.488], [9.251, 9.433, 20.636], [3.82, 1.372, 18.869], [0.437, 7.069, 24.125], [4.079, 6.614, 18.887], [4.059, 8.021, 20.442], [9.187, 0.661, 24.549], [2.156, 5.845, 17.071], [7.44, 5.594, 22.742], [2.186, 4.48, 23.032], [3.94, 3.07, 22.546], [6.861, 2.652, 16.761], [8.45, 3.321, 15.172], [0.458, 6.358, 19.04], [9.169, 5.549, 14.922], [3.766, 4.837, 15.937], [7.9, 7.952, 16.858], [0.974, 2.49, 16.266], [9.804, 7.781, 15.148], [10.16, 2.024, 14.539], [10.04, 8.906, 12.951], [0.193, 4.153, 14.204], [0.872, 7.98, 16.818], [5.662, 4.61, 17.156], [0.923, 0.135, 14.293], [3.344, 9.565, 13.58], [5.955, 0.563, 13.814], [9.1, 6.905, 20.545], [9.915, 4.456, 11.447], [7.148, 6.435, 15.106], [5.878, 0.92, 17.087], [1.47, 4.604, 12.485], [9.49, 9.217, 17.47], [9.238, 5.999, 17.054]]}, "structure_after_r2SCAN": {"cell_angstrom": [10.5, 10.5, 30.0], "elements": "O O O O O Si Si O Si Si Si Si O O O O O O Si O O O Si O Si Si O Si Si O O O O O O Si O O O O Si O O O O Si Si Si O O O Si Si Si O O O O O O O Si O O O Si O O Si Si O O Hf Hf O Hf Hf O Hf O O O O O Hf O O O O Hf O O Hf Hf Hf Hf Hf O Hf O O Hf Hf O O O O O O O O Hf O O Hf O Hf O O O O O Hf O O Hf O O O O O Hf O O O O Hf O Hf O O O Hf O Ce O O Ce Ce Eu O O Ce Ce O Eu O O O O O O O O Ce O O", "tags": "11100010101011010011110001001100010111001110101101010011110111000111000021212112221112111112212111112221211122222222222121111112212221112112122211111111111111111111111", "positions_angstrom": [[8.701, 10.41, 13.964], [10.317, 8.335, 8.382], [7.448, 8.79, 12.439], [3.056, 2.138, 5.564], [9.836, 2.84, 7.856], [6.588, 8.017, 8.813], [6.751, 7.374, 11.87], [6.633, 6.939, 7.609], [2.83, 8.224, 9.632], [5.746, 5.693, 7.121], [5.954, 7.304, 14.553], [9.728, 3.36, 6.302], [9.613, 9.487, 10.716], [1.048, 1.184, 18.37], [7.892, 8.933, 8.659], [3.165, 1.545, 10.657], [4.562, 0.267, 6.731], [6.863, 2.815, 7.797], [2.701, 9.063, 12.276], [9.651, 1.804, 16.817], [7.913, 1.353, 18.68], [6.359, 7.477, 10.323], [1.737, 2.535, 6.397], [1.404, 1.349, 7.474], [3.181, 6.99, 6.977], [0.137, 7.094, 9.351], [0.522, 5.616, 8.806], [4.098, 9.515, 7.598], [7.191, 9.879, 13.709], [0.562, 3.677, 18.334], [2.936, 9.624, 8.749], [5.341, 8.984, 8.487], [10.031, 4.957, 6.427], [1.658, 10.217, 11.653], [1.696, 6.51, 6.576], [1.648, 1.301, 11.163], [3.602, 8.488, 11.047], [3.726, 1.233, 14.808], [3.284, 7.019, 8.611], [5.412, 4.876, 8.482], [4.134, 2.768, 11.12], [0.604, 1.56, 9.961], [1.685, 8.005, 12.951], [1.871, 3.975, 7.166], [3.228, 4.109, 11.081], [6.883, 3.196, 6.202], [9.213, 5.794, 11.498], [0.589, 2.378, 17.31], [3.531, 8.483, 6.475], [1.233, 2.295, 12.397], [0.426, 2.668, 5.442], [2.769, 10.411, 14.764], [5.512, 3.273, 8.597], [0.095, 1.511, 8.429], [9.305, 6.758, 10.202], [7.674, 6.022, 12.02], [1.41, 7.633, 10.214], [2.653, 9.573, 16.121], [6.562, 4.777, 6.072], [4.655, 2.429, 12.595], [6.57, 8.853, 14.875], [9.329, 9.462, 9.117], [9.449, 0.382, 8.331], [4.343, 6.039, 6.397], [8.344, 2.953, 5.594], [5.045, 1.752, 13.996], [5.429, 2.833, 10.138], [5.574, 7.179, 12.965], [0.892, 5.282, 7.267], [4.426, 1.811, 6.355], [4.299, 2.592, 7.778], [5.72, 2.302, 5.507], [7.947, 1.817, 23.807], [0.911, 2.745, 20.217], [2.694, 0.674, 24.226], [0.955, 7.936, 20.158], [4.446, 1.824, 23.806], [7.808, 6.66, 18.464], [9.511, 0.11, 18.661], [2.691, 5.928, 24.234], [0.944, 3.077, 22.228], [9.694, 8.367, 24.176], [3.111, 4.826, 13.88], [2.763, 9.493, 20.638], [4.355, 2.75, 20.108], [6.199, 0.674, 24.23], [2.541, 4.198, 20.511], [4.31, 4.108, 18.637], [9.755, 1.646, 20.249], [7.974, 2.76, 20.163], [4.499, 9.384, 18.644], [0.942, 5.603, 22.419], [4.442, 7.078, 23.804], [2.802, 0.047, 18.932], [9.695, 9.735, 22.697], [6.152, 5.367, 18.845], [7.848, 8.057, 20.122], [6.205, 4.202, 20.53], [9.577, 5.483, 18.799], [6.228, 6.905, 20.4], [9.692, 5.926, 24.237], [0.944, 1.82, 23.807], [6.196, 9.738, 22.701], [6.131, 1.715, 20.283], [6.194, 5.93, 24.233], [6.217, 9.476, 20.581], [7.71, 9.34, 18.504], [2.762, 6.96, 20.39], [7.947, 0.352, 22.409], [6.194, 3.116, 24.181], [9.695, 3.112, 24.189], [2.693, 9.741, 22.698], [2.691, 8.369, 24.17], [0.943, 8.329, 22.217], [7.945, 7.074, 23.806], [0.943, 0.356, 22.411], [9.694, 4.484, 22.714], [7.954, 3.075, 22.228], [6.19, 8.37, 24.176], [2.607, 1.627, 20.345], [4.445, 8.33, 22.218], [8.003, 4.04, 18.587], [2.829, 5.549, 18.901], [10.06, 6.563, 12.682], [5.628, 2.931, 14.942], [6.077, 0.28, 18.784], [9.737, 4.218, 20.557], [7.949, 8.324, 22.22], [4.443, 5.602, 22.421], [1.518, 8.973, 18.562], [4.448, 0.356, 22.414], [6.194, 4.49, 22.711], [2.696, 3.115, 24.181], [4.738, 6.847, 15.444], [9.736, 9.46, 20.363], [4.327, 1.382, 18.567], [0.942, 7.076, 23.803], [4.535, 6.617, 18.621], [4.524, 8.044, 20.144], [9.693, 0.669, 24.227], [2.559, 5.736, 16.879], [7.946, 5.602, 22.42], [2.691, 4.488, 22.71], [4.446, 3.077, 22.224], [7.267, 2.69, 16.527], [8.668, 3.377, 14.862], [0.928, 6.39, 18.763], [9.295, 5.533, 14.672], [4.105, 4.759, 15.749], [8.235, 8.08, 16.598], [1.477, 2.561, 16.003], [9.963, 7.879, 14.879], [10.503, 2.092, 14.384], [10.186, 8.897, 12.874], [0.482, 4.265, 14.166], [1.214, 7.896, 16.592], [6.107, 4.635, 16.9], [1.191, 0.199, 14.293], [3.556, 9.658, 13.497], [6.152, 0.598, 13.601], [9.576, 6.937, 20.256], [9.941, 4.391, 11.449], [7.32, 6.494, 14.951], [6.387, 0.866, 16.802], [1.655, 4.753, 12.377], [9.932, 9.305, 17.202], [9.679, 6.069, 16.772]]}, "run_times": ["melt and quench of 2 cells with the learned potential PET-MAD, 64 runs (167 atoms): 2,068 to 5,262 s each on 4 vCPUs (AMD EPYC, Intel Xeon).", "r²SCAN relaxation in VASP, 128 runs (167 atoms): 1,281 to 13,931 s each on 16 vCPUs (AMD EPYC, Intel Xeon).", "HSE06 single point in VASP, 4 runs (167 atoms): 1,666 to 3,541 s each on 16 vCPUs (AMD EPYC, Intel Xeon)."]}